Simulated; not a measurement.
{"material": "amorphous Al₇₈Si₁₇Sr₅ oxide", "family": "silicate glasses and oxynitrides", "design": {"base": "Al", "second": "Si", "second_percent": 17, "third": "Sr", "third_percent": 5, "fourth": null, "fourth_percent": 0, "nitrogen": 0}, "nominal_atomic_percent": {"Al": 30.47, "O": 60.94, "Si": 6.64, "Sr": 1.95}, "method": "One cell of this glass, which learned potentials quenched from the melt and DFT then relaxed. One cell's values scatter about the glass's. Springs kept the hot anions from pairing. So fast a quench leaves more disorder than a real glass has, and the composition may really crystallise or unmix. VASP then calculated the cells in r²SCAN+rVV10 at one k-point, without spin. A learned potential proposes how the ions follow a strain or a field, and directions in which it slides are pinned. That can leave one cell's modulus a fifth too high. The moduli are Voigt's averages, an upper bound. Neighbours are counted within 1.32 times the cation's usual distance to its three nearest anions, and their means are over the cations. The mean bond length averages each kind of bond's median. The formation energy is from the elements' crystals and molecules, with no correction. The electrons' responses are plain r²SCAN's. The spectrum is of independent electrons on a finer mesh, with the empty bands raised by HSE06's shift. Tauc's line is fitted where α is 30,000 to 200,000 per cm, and no gap is given where it ends well below the cells' lowest transitions. The index is at 633 nm, from ε∞ in a finite field, with that spectrum's dispersion.", "check_against_measurements": {"summary": "Against measurements on dense films and bulk glasses of oxides and oxynitrides, this method's mean error, and its root-mean-square error in a change, were: density 1% low and 5% (45 cases); Young's modulus 18% low and 21% (29 cases); index 1% high and 3% (34 cases); dielectric constant κ 3% low and 37% (76 cases); Tauc gap 13% low and 23% (31 cases, and 1 with no value). Over amorphous materials of all sorts, they were 1% high and 2% for 50 bond lengths, and 1% high and 13% for 53 coordination numbers. No formation energy or thermal conductivity was compared.", "properties": {"density": {"bar": "met", "least_change_taken_as_resolved": "12%"}, "Young's modulus": {"bar": "missed, with an error in a change of 21% (23% among films), against a bar of 11% and 64% for predicting no change", "least_change_taken_as_resolved": "26%"}, "refractive index": {"bar": "missed, with an error in a change of 4.1% among films, against a bar of 3.5% and 19% for predicting no change", "least_change_taken_as_resolved": "7%"}, "dielectric constant κ": {"bar": "missed, with an error in a change of 37% (45% among films), against a bar of 15% and 90% for predicting no change", "least_change_taken_as_resolved": "45%"}, "Tauc gap": {"bar": "missed, with an error in a change of 23%, against a bar of 9% and 39% for predicting no change", "least_change_taken_as_resolved": "26%"}, "mean bond length": {"bar": "missed, with an error in a change of 2.7% among films, against a bar of 2% and 22% for predicting no change", "least_change_taken_as_resolved": "4%"}, "mean coordination number": {"bar": "missed, with an error in a change of 13% (15% among films), against a bar of 10% and 69% for predicting no change", "least_change_taken_as_resolved": "17%"}}}, "atoms_in_the_cell": {"Al": 30, "O": 59, "Si": 6, "Sr": 2}, "density_g_per_cm3": 3.154, "youngs_modulus_gpa": 148.591, "mean_coordination": 4.711, "mean_bond_length_angstrom": 1.847, "formation_energy_ev_per_atom": -3.187, "bulk_modulus_gpa": 111.35, "shear_modulus_gpa": 58.153, "failures": [], "structure_from_the_learned_potential": {"cubic_cell_side_angstrom": 10.342, "positions_angstrom": {"Al": [[7.515, 4.931, 7.81], [9.299, 2.667, 8.801], [9.315, 7.408, 1.151], [7.088, 5.657, 0.509], [3.775, 7.57, 4.704], [3.053, 9.96, 5.815], [8.422, 0.115, 8.132], [5.522, 1.554, 1.12], [7.344, 9.252, 1.663], [4.252, 2.796, 4.027], [6.768, 7.835, 9.269], [7.557, 1.932, 6.286], [3.367, 3.638, 1.002], [0.788, 1.554, 7.05], [0.158, 4.598, 6.73], [5.737, 3.425, 8.886], [4.475, 5.74, 9.116], [5.265, 4.825, 5.956], [9.305, 7.885, 8.499], [1.372, 6.732, 9.469], [2.592, 6.548, 6.914], [8.277, 1.755, 0.877], [5.708, 9.508, 7.015], [0.704, 8.712, 6.517], [7.05, 3.538, 3.292], [1.868, 6.146, 2.078], [6.407, 7.891, 4.274], [3.81, 1.298, 8.262], [4.959, 5.45, 2.769], [2.546, 3.365, 6.027]], "O": [[8.03, 9.052, 9.161], [6.923, 0.379, 0.926], [0.78, 5.081, 9.654], [2.645, 8.217, 6.127], [9.114, 9.16, 1.788], [5.412, 5.035, 7.788], [4.42, 2.691, 2.036], [4.264, 0.205, 6.922], [0.567, 1.775, 8.845], [3.369, 5.11, 2.087], [3.087, 6.672, 8.613], [9.196, 1.56, 7.136], [7.064, 0.277, 6.914], [3.724, 9.439, 4.198], [2.102, 2.516, 0.542], [7.604, 2.432, 4.643], [1.896, 4.949, 6.721], [9.726, 5.58, 5.555], [2.242, 7.09, 0.651], [6.35, 9.333, 3.204], [7.076, 4.387, 9.582], [2.565, 2.161, 7.362], [7.116, 5.292, 5.949], [8.403, 4.633, 3.585], [5.438, 4.239, 4.026], [3.988, 6.127, 5.765], [7.915, 7.133, 4.238], [9.68, 9.289, 7.458], [2.763, 0.392, 9.347], [9.231, 4.22, 7.894], [10.214, 7.66, 9.987], [0.185, 7.128, 2.453], [0.999, 9.635, 2.991], [4.232, 4.192, 9.883], [5.025, 7.045, 3.498], [5.551, 8.381, 5.688], [8.925, 5.659, 0.799], [4.335, 3.331, 5.944], [5.104, 1.823, 9.468], [8.315, 1.373, 9.462], [0.808, 0.118, 0.541], [4.514, 0.076, 1.757], [9.51, 1.286, 2.161], [5.072, 1.235, 4.142], [0.158, 8.192, 4.975], [6.856, 3.057, 7.472], [5.466, 8.748, 8.549], [9.473, 3.187, 0.259], [7.911, 6.686, 8.357], [1.404, 0.073, 6.236], [6.384, 5.092, 1.939], [0.818, 7.243, 7.679], [2.517, 2.935, 4.264], [7.45, 7.629, 0.913], [2.289, 7.227, 3.59], [6.997, 2.594, 1.762], [5.637, 6.642, 10.056], [0.795, 4.678, 1.874], [0.625, 3.005, 6.041]], "Si": [[8.312, 5.675, 4.814], [10.19, 4.621, 0.545], [1.58, 1.275, 10.041], [4.885, 10.24, 3.316], [10.319, 10.265, 1.9], [0.856, 8.094, 3.577]], "Sr": [[3.797, 8.773, 0.048], [0.063, 3.086, 3.662]]}}, "structure_relaxed_by_dft": {"cubic_cell_side_angstrom": 10.336, "positions_angstrom": {"Al": [[7.507, 4.926, 7.805], [9.279, 2.664, 8.79], [9.311, 7.4, 1.148], [7.092, 5.649, 0.513], [3.773, 7.563, 4.702], [3.046, 9.957, 5.801], [8.416, 0.113, 8.126], [5.521, 1.557, 1.121], [7.336, 9.241, 1.662], [4.256, 2.795, 4.032], [6.762, 7.828, 9.256], [7.553, 1.929, 6.273], [3.364, 3.632, 1.012], [0.78, 1.556, 7.048], [0.159, 4.595, 6.731], [5.74, 3.421, 8.882], [4.472, 5.735, 9.113], [5.265, 4.825, 5.953], [9.304, 7.883, 8.491], [1.375, 6.73, 9.464], [2.588, 6.55, 6.911], [8.268, 1.748, 0.874], [5.702, 9.507, 7.009], [0.705, 8.714, 6.515], [7.044, 3.553, 3.273], [1.871, 6.142, 2.083], [6.402, 7.889, 4.273], [3.806, 1.3, 8.248], [4.96, 5.445, 2.769], [2.542, 3.368, 6.026]], "O": [[8.024, 9.042, 9.152], [6.914, 0.375, 0.93], [0.787, 5.075, 9.639], [2.637, 8.214, 6.121], [9.107, 9.15, 1.786], [5.418, 5.034, 7.786], [4.426, 2.694, 2.045], [4.254, 0.199, 6.915], [0.561, 1.775, 8.842], [3.371, 5.108, 2.091], [3.089, 6.667, 8.608], [9.188, 1.563, 7.131], [7.059, 0.277, 6.909], [3.712, 9.424, 4.188], [2.1, 2.508, 0.559], [7.588, 2.444, 4.632], [1.893, 4.953, 6.712], [9.725, 5.584, 5.56], [2.244, 7.082, 0.652], [6.33, 9.322, 3.194], [7.078, 4.38, 9.581], [2.558, 2.168, 7.364], [7.113, 5.289, 5.942], [8.41, 4.633, 3.579], [5.434, 4.242, 4.03], [3.987, 6.127, 5.766], [7.913, 7.134, 4.23], [9.678, 9.292, 7.458], [2.764, 0.395, 9.339], [9.224, 4.218, 7.89], [10.209, 7.654, 9.98], [0.184, 7.122, 2.449], [1.0, 9.629, 2.994], [4.231, 4.19, 9.887], [5.024, 7.039, 3.498], [5.542, 8.381, 5.683], [8.924, 5.652, 0.796], [4.334, 3.329, 5.945], [5.097, 1.824, 9.455], [8.317, 1.355, 9.46], [0.806, 0.112, 0.54], [4.499, 0.089, 1.751], [9.5, 1.285, 2.162], [5.062, 1.229, 4.151], [0.148, 8.188, 4.978], [6.862, 3.051, 7.474], [5.457, 8.744, 8.544], [9.466, 3.18, 0.255], [7.908, 6.681, 8.34], [1.401, 0.076, 6.234], [6.39, 5.081, 1.949], [0.822, 7.25, 7.678], [2.52, 2.945, 4.26], [7.451, 7.615, 0.914], [2.286, 7.215, 3.596], [6.994, 2.595, 1.754], [5.642, 6.63, 10.05], [0.802, 4.674, 1.87], [0.623, 3.006, 6.038]], "Si": [[8.314, 5.675, 4.809], [10.19, 4.611, 0.537], [1.577, 1.274, 10.036], [4.873, 10.233, 3.312], [10.31, 10.257, 1.902], [0.85, 8.086, 3.582]], "Sr": [[3.793, 8.77, 0.05], [0.076, 3.082, 3.655]]}}, "run_times": ["melt and quench on the learned potential PET-MAD-S 1.6, 5 runs (97 to 100 atoms): 2,886 to 4,397 s each on 4 vCPUs (AMD EPYC, Intel Xeon).", "r²SCAN+rVV10 relaxation in VASP, 6 runs (97 to 100 atoms): 166 to 388 s each on 16 vCPUs (AMD EPYC, Intel Xeon).", "r²SCAN response to a field in VASP, 4 runs (97 to 100 atoms): 463 to 1,135 s each on 16 vCPUs (AMD EPYC, Intel Xeon).", "r²SCAN+rVV10 force constants in VASP, 4 runs (97 to 100 atoms): 259 to 610 s each on 16 vCPUs (AMD EPYC, Intel Xeon).", "r²SCAN+rVV10 elastic constants in VASP, 6 runs (97 to 100 atoms): 527 to 961 s each on 16 vCPUs (AMD EPYC, Intel Xeon).", "HSE06 levels in VASP, 4 runs (97 to 100 atoms): 81 to 149 s each on 16 vCPUs (AMD EPYC, Intel Xeon).", "r²SCAN optical spectrum in VASP, 4 runs (97 to 100 atoms): 346 to 411 s each on 16 vCPUs (AMD EPYC, Intel Xeon).", "melt and quench on the learned potential PET-MAD-S 1.6 (with VASP's single points, to correct its pressure) (97 atoms): 4,998 s on 4 vCPUs (AMD EPYC)."]}